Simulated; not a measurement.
{"formula": "Mg3TeO6", "space_group": "R-3", "property": "point defect", "of": {"defect": "Li on Mg's site"}, "method": {"name": "r²SCAN supercell at one k-point, searched from several starting structures in PBEsol, relaxed in VASP, given its energies by single points in our DFT code, corrected for its size, and set against HSE06's band edges", "program": "VASP 6.6.1 for the supercells' structures, with our DFT code for their energies, our DFT code for the band edges and the permittivity, and pydefect 0.10.1 for the correction", "known_error": "Twenty-four acceptors' levels were 0.26 eV from measured ones on average, and mostly too deep, and localised holes were up to 0.8 eV too deep; formation energies were 0.5 eV off for Schottky and Frenkel pairs, nearly all in halides, and a like calculation of neutral oxygen vacancies was 0.8 eV off. All those tests but the oxygen vacancies' had VASP's energies for the supercells, and not our DFT code's. The cells weren't relaxed again in our DFT code, which would usually change the energies only slightly. A capture's relaxation and emission peak are more sensitive to that."}, "notes": ["Charges from +3 to −1 were calculated, in a supercell of 80 atoms whose images lie 10.3 Å apart. There, at one mean-value k-point, away from Γ, VASP relaxed 17 defect structures with PBEsol, and then, with r²SCAN, the best at each charge that the defect held. A relaxation stops, often at its first step in the second functional, once it is predicted to gain under 4 meV more in the first or 8 meV in the second, and that gain is counted. One that runs out of steps may have up to 50 meV left. The size correction (after Kumagai and Oba) uses a static permittivity of 7.6 to 9.2 by axis.", "The remaining notes are on the crystal's structure and ground state.", "The gap in r²SCAN is typically 20 to 30% too narrow, by our tests."], "caution": "Some of these results are doubtful; see the notes after them.", "structure": {"cell": {"a": 8.6, "c": 10.323}, "sites": [["Mg", "18f", 0.0404, 0.2654, 0.2111], ["Te", "3a", 0, 0, 0], ["Te", "3b", 0, 0, 0.5], ["O", "18f", 0.025, 0.1857, 0.8844], ["O", "18f", 0.0291, 0.2017, 0.4006]], "relaxed_in": "r²SCAN", "starting_structure": "a calculated one from the Materials Project"}, "values": {"host_band_gap_eV": 5.1, "stable_charges": null, "transition_levels": [{"charges": "+2/+1", "above_valence_band_eV": null, "below_conduction_band_eV": null}, {"charges": "+1/0", "above_valence_band_eV": null, "below_conduction_band_eV": null}, {"charges": "0/-1", "above_valence_band_eV": 1.71, "below_conduction_band_eV": 3.39, "kind": "hole localised at the defect"}], "formation_energy_with_fermi_level_at_valence_band_top_eV": {"+2": null, "+1": null, "0": 1.54, "-1": 3.25}, "formation_energy_with_fermi_level_in_mid_gap_eV": 0.7, "growth_for_these_energies": {"favours_the_defect": "most", "chemical_potentials_from_elements_at_0_K_eV": {"Li": -3.11, "Mg": -5.21}, "in_equilibrium_with": ["O₂ gas at 1000 K and 1 bar", "solid Li₂TeO₄ from the Materials Project", "solid Li₄TeO₅ from the Materials Project"]}, "unpaired_electrons": {"+2": null, "+1": 0, "0": 1, "-1": 0}, "capture_of_a_carrier": {"charge_before": 0, "captures": "electron", "zero_phonon_line_eV": 3.39, "relaxation_energy_eV": 1.4, "mean_phonon_energy_meV": 61, "huang_rhys_factor": 23.1, "classical_barrier_to_nonradiative_capture_eV": 0.71, "emission_peak_if_radiative_eV": 1.99, "emission_width_at_300_K_eV": 0.75}}, "ground_state": {"method": "r²SCAN", "program": "our DFT code", "energy_above_hull_meV_per_atom": 0, "magnetic_order": "none"}, "notes_on_the_results": {"notes": ["Aligned by the mean electrostatic potential, HSE06's valence-band top lies 0.86 eV below r²SCAN's, and its conduction-band bottom 0.29 eV above r²SCAN's, whose gap is 3.95 eV with the supercell's settings. These values leave out spin–orbit coupling, which hardly changes the ground state's gap. Unless it is said below, a deep level stays put while those edges move, so its depth changes by that edge's shift.", "The formation energies and levels are from single points in our DFT code with r²SCAN, at the same k-point, on the structures that VASP relaxed: the perfect cell's and the defect's at charges of +3, +2, +1, 0 and −1, and also as the trapped hole distorts it. The elements' energies are our DFT code's too, as the chemical potentials are. The structures, the spins, the orbitals that decide which states count and the relaxation that follows a capture are VASP's. So are r²SCAN's own gap and band edges above, and the energy by which the perfect crystal traps a carrier, which therefore compares only roughly with the energies here.", "At the level (0/−1) the hole is localised on a single O (one with 1 Li, 2 Mg and 1 Te neighbours). Its energy is taken from the orbital that it empties, in the distorted cell with that orbital filled, since r²SCAN would spread it out, and moves with the valence-band top from r²SCAN to HSE06.", "At a charge of −1, it has 6 O at 2.01 to 2.43 Å, where Mg had 6 O at 2.02 to 2.27 Å. At a charge of +2, with one unpaired electron and 84% of the atoms' spin on two O, it has 5 O at 1.90 to 2.12 Å, where Mg had 6 O at 2.02 to 2.27 Å (of which 1 O is now 2.32 Å away), and lies 0.5 Å off the site, and one O atom has moved 1.3 Å off its site, and two O have formed a bond of 1.36 Å. At a charge of 0 the defect has the localised hole. 76% of its orbital is on one O, with 9% on another O nearby. The first O's bond to Te, of 1.90 Å, lengthens by 0.11 Å, its 2 bonds to Mg, of 2.00 to 2.18 Å, lengthen by between 0.09 and 0.13 Å, and its bond to Li, of 2.20 Å, lengthens by 0.39 Å.", "At a charge of 0 the defect can capture an electron from the conduction-band bottom, which frees 3.39 eV. The atoms then move, by 2.0 amu^½ Å in mass-weighted distance, and give 1.40 eV to phonons, so the emission peaks at 1.99 eV. Of that relaxation, 0.41 eV is the correction for the cell's size, mostly for the ions' polarisation beyond it. The motion and its forces are only those within the cell. By the forces that set off that motion, the phonons' mean energy is 61 meV, and so the Huang–Rhys factor is 23. That makes the band 0.68 eV wide at half its height in the cold, and 0.75 eV at 300 K. The two states' parabolas cross 0.71 eV up, which is the classical barrier to capture without light. Any error in HSE06's gap passes into these energies. Stiff modes rule the phonons' mean energy, so the Huang–Rhys factor is a lower bound. The electron is taken from its band's edge, though by this method it first traps itself in this crystal, by 0.49 eV, which would lower the zero-phonon line by as much. In our tests in GaN, this method's emission peaks were 0.15 to 0.9 eV too low.", "The closed shell at a charge of +1 came out unstable beside a stable open one, from whose structure it wasn't started. So a lower form or spin of it may have been missed, and its energy and levels aren't settled. By this method a hole also traps itself in the perfect crystal, by 0.80 eV, so no more than the rest of its depth binds it to the defect.", "These numbers aren't settled, and are only for information. With the Fermi level at the valence-band top, the formation energy came out at 1.53 eV at a charge of +1.", "O₂ is taken as no richer than at 1000 K and 1 bar, and all else is at 0 K. With the Fermi level less than 1.85 eV below the conduction-band bottom its energy is below zero, so it would form until it had pushed the Fermi level back.", "Its structure at a charge of +1 isn't described here, and may differ by bonds that are broken or made. Only the nearest neighbours are listed, so longer bonds may be left out. HSE06 often makes so wide a gap too narrow, by a few tenths of an eV or, in the widest, by over 2 eV, so levels may lie further from one edge or both than is given, and one just inside the true gap may be missed. The edges' error also passes into the formation energies of charged states, and of those with a shallow or localised carrier.", "With two or more holes, this defect may have a lower structure than the search found, since two O atoms can then bond, and not every pair was tried. So the values that this is likeliest to change aren't given, and the others are for the structures that were found.", "The remaining notes are on the crystal's structure and ground state.", "Learned potentials relaxed some other structures of this formula and put them higher, and DFT didn't calculate them, so one may still be lower."]}, "run_times": {"this_property": ["Our DFT code, r²SCAN single point, 8 runs: from 5 s (20 atoms, 54 k-points) to 81 s (80 atoms, 1 k-point, spin-polarised, charged cell) on 4 vCPUs, summing to 6.0 min.", "Our DFT code, HSE06 single point with band energies (20 atoms, 3×3×3 k-mesh, bands at 2 k-points): 34 s on 16 vCPUs (AMD EPYC).", "Our DFT code, r²SCAN single point with band energies, 2 runs (20 atoms, 108 k-points): 10 s (bands at 4 k-points) and 28 s (bands at 14 k-points) on 4 vCPUs.", "Our DFT code, r²SCAN DFPT Γ-point phonons, permittivity and Born charges with their ground state (20 atoms, 54 k-points, further k-points of its own for the field's response): 30 s on 16 vCPUs (AMD EPYC).", "pydefect, finite-size charge corrections, 28 runs: 2 to 4 s each on 4 vCPUs (AMD EPYC), summing to 77 s.", "Its runs, timed or not, include those on the perfect crystal, and any on an element, but not those behind its hull of competing phases."]}}